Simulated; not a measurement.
{"formula": "Ba4SbI3", "space_group": "P2/c", "property": "plasma frequency and Fermi velocity", "method": {"name": "r²SCAN+rVV10", "program": "The DFT code and BoltzTraP2 26.3.1", "known_error": "In our tests on 28 metals, its plasma frequencies missed the measured ones by 13% in the median and were mostly too high, most of all in the magnets Fe and FeSn, at 1.7 and 2.6 times the measured."}, "notes": ["BoltzTraP2 interpolated the bands from 4746 irreducible k-points. The sums over the Fermi surface are at 300 K, without spin–orbit coupling. The plasma frequency is Drude's, unscreened. All electrons are taken to have one mean free path λ, which isn't calculated. Correlations that make electrons heavier are left out."], "structure": {"cell": {"a": 8.541, "b": 9.876, "c": 8.6, "beta": 109.47}, "sites": [["Ba", "4g", 0.2333, 0.1157, 0], ["Ba", "4g", 0.2407, 0.3698, 0.491], ["Sb", "2e", 0, 0.1299, 0.25], ["I", "2e", 0, 0.6263, 0.25], ["I", "2f", 0.5, 0.375, 0.25], ["I", "2f", 0.5, 0.8715, 0.25]], "relaxed_in": "r²SCAN+rVV10", "starting_structure": "a calculated one from the Alexandria database"}, "values": {"plasma_frequency_eV": 3.09, "rms_fermi_velocity_1e5_m_per_s": 5.77, "resistivity_times_mean_free_path_1e-16_ohm_m2": 31.2, "lowest_plasma_frequency_eV": 2.88, "highest_plasma_frequency_eV": 3.25, "resistivity_times_mean_free_path_along_best_axis_1e-16_ohm_m2": 28.5, "resistivity_times_mean_free_path_along_worst_axis_1e-16_ohm_m2": 35.3}, "ground_state": {"method": "r²SCAN+rVV10", "program": "dft", "energy_above_hull_meV_per_atom": 3, "magnetic_order": "none"}, "notes_on_the_results": {"notes": ["The plasma frequency is 3.25 eV at 7° from [10−1], 3.11 at 7° from [101] and 2.88 along b, with a root mean square of 3.09. On their own k-mesh, these sums have 0.47 states per eV and atom at the Fermi level.", "The resistivity times λ is 28.5 × 10⁻¹⁶ Ω m² at 11° from [10−1], 30.7 at 11° from [101] and 35.3 along b, with a harmonic mean of 31.2."]}, "run_times": {"this_property": ["r²SCAN+rVV10 single point with band energies, 12 runs (16 atoms, 72 k-points): from 37 s (bands at 40 k-points) to 8.0 min (bands at 2,373 k-points) on 16 vCPUs, summing to 27 min.", "BoltzTraP2, band interpolation and Boltzmann transport, 5 runs (16 atoms): from 2 s (6 bands, 40 irreducible k-points) to 15 s (7 bands, 1,832 irreducible k-points) on 4 vCPUs (Intel Xeon), summing to 26 s.", "BoltzTraP2, band interpolation and Boltzmann transport (16 atoms, 7 bands, 4,746 irreducible k-points): 43 s on 32 vCPUs (AMD EPYC).", "Together these used 7.7 vCPU-hours."]}}